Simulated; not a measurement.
{"formula": "Cd2ZnSe3", "space_group": "Imm2", "property": "Seebeck coefficient against doping and temperature", "of": {"carriers": "holes"}, "method": {"name": "Boltzmann equation at a constant relaxation time, on r²SCAN's bands with spin–orbit coupling and without rVV10", "program": "The DFT code and BoltzTraP2 26.3.1"}, "notes": ["BoltzTraP2 interpolated the bands from 204 k-points that symmetry leaves distinct, and misses further points near the edges by about 1 meV.", "Each mass is that of one parabolic band with as many holes and the same conductivity or Seebeck coefficient.", "The values without an axis are for grains of all orientations side by side.", "While one sign of carrier conducts, the coefficient depends on how the relaxation time changes with energy, and not on its length. The second set of values has scattering in proportion to the density of states, which in doped crystals missed measurements by more, nearly always falling short, and sometimes had the wrong sign.", "Doping only moves the Fermi level in the static crystal's bands, which is crude at 10²¹ per cm³. Phonon drag and polarons are left out, and whether the crystal can be so doped or so heated isn't calculated.", "The remaining notes are on the crystal's structure and ground state.", "The gap in r²SCAN+rVV10 is typically 20 to 30% too narrow, by our tests."], "caution": "Some of these results are doubtful; see the notes after them.", "structure": {"cell": {"a": 4.179, "b": 12.61, "c": 5.976}, "sites": [["Cd", "4d", 0, 0.3367, 0], ["Zn", "2a", 0, 0, 0.0014], ["Se", "2b", 0, 0.5, 0.7237], ["Se", "4d", 0, 0.1586, 0.7676]], "relaxed_in": "r²SCAN+rVV10", "starting_structure": "a calculated one from the Alexandria database"}, "values": {"net_doping_per_cm3": [1e+18, 1e+19, 1e+20, 1e+21], "seebeck_coefficient_microvolt_per_K": {"300 K": [480, 291, 136, 49], "600 K": [605, 409, 225, 95], "900 K": [674, 480, 289, 134]}, "seebeck_coefficient_with_scattering_by_density_of_states_microvolt_per_K": {"300 K": [363, 184, 76, 17], "600 K": [504, 310, 143, 41], "900 K": [470, 382, 199, 67]}, "seebeck_coefficient_by_axis_microvolt_per_K": {"a": {"300 K": [454, 268, 127, 48], "600 K": [591, 395, 216, 94], "900 K": [666, 472, 283, 134]}, "b": {"300 K": [512, 321, 149, 48], "600 K": [621, 424, 234, 94], "900 K": [681, 488, 295, 136]}, "c": {"300 K": [499, 306, 138, 50], "600 K": [611, 414, 228, 97], "900 K": [676, 483, 291, 134]}}, "conductivity_over_relaxation_time_1e18_per_ohm_m_s": {"300 K": [0.04, 0.38, 3.5, 29], "600 K": [0.034, 0.34, 3.3, 28], "900 K": [0.031, 0.31, 3.1, 28]}, "conductivity_over_relaxation_time_by_axis_1e18_per_ohm_m_s": {"a": {"300 K": [0.059, 0.55, 4.3, 32], "600 K": [0.043, 0.42, 3.9, 32], "900 K": [0.037, 0.37, 3.6, 32]}, "b": {"300 K": [0.026, 0.26, 2.8, 25], "600 K": [0.027, 0.27, 2.7, 25], "900 K": [0.026, 0.26, 2.6, 24]}, "c": {"300 K": [0.034, 0.34, 3.4, 28], "600 K": [0.032, 0.32, 3.2, 28], "900 K": [0.03, 0.3, 3.0, 27]}}, "undoped_seebeck_coefficient_microvolt_per_K": {"600 K": -720, "900 K": -471}, "undoped_seebeck_coefficient_with_scattering_by_density_of_states_microvolt_per_K": {"600 K": -949, "900 K": -628}, "undoped_seebeck_coefficient_by_axis_microvolt_per_K": {"a": {"600 K": -656, "900 K": -435}, "b": {"600 K": -778, "900 K": -505}, "c": {"600 K": -730, "900 K": -474}}, "undoped_conductivity_over_relaxation_time_1e18_per_ohm_m_s": {"600 K": 5.9e-05, "900 K": 0.0045}, "undoped_conductivity_over_relaxation_time_by_axis_1e18_per_ohm_m_s": {"a": {"600 K": 6.1e-05, "900 K": 0.0046}, "b": {"600 K": 5.8e-05, "900 K": 0.0045}, "c": {"600 K": 5.7e-05, "900 K": 0.0044}}, "undoped_carriers_of_each_sign_per_cm3": {"600 K": 230000000000000.0, "900 K": 1.9e+16}, "fermi_level_below_the_valence_band_top_eV": {"300 K": [-0.07, -0.01, 0.08, 0.28], "600 K": [-0.21, -0.09, 0.04, 0.27], "900 K": [-0.39, -0.21, -0.02, 0.24]}, "conductivity_mass_in_electron_masses": {"300 K": [0.71, 0.73, 0.81, 0.98], "600 K": [0.83, 0.83, 0.86, 0.99], "900 K": [0.9, 0.9, 0.92, 1.0]}, "seebeck_mass_in_electron_masses": {"300 K": [0.9, 0.95, 1.2, 1.6], "600 K": [1.2, 1.2, 1.3, 1.7], "900 K": [1.4, 1.4, 1.4, 1.7]}, "highest_power_factor_over_relaxation_time_1e10_W_per_m_K2_s": {"300 K": 6.8, "600 K": 26, "900 K": 50}, "doping_at_that_power_factor_per_cm3": {"300 K": 1e+21, "600 K": 1e+21, "900 K": 1e+21}, "seebeck_coefficient_at_that_power_factor_microvolt_per_K": {"300 K": 49, "600 K": 95, "900 K": 134}, "with_a_coefficient_of_at_least_100_microvolt_per_K": {"highest_power_factor_over_relaxation_time_1e10_W_per_m_K2_s": {"300 K": 6.7, "600 K": 25}, "doping_at_that_power_factor_per_cm3": {"300 K": 2e+20, "600 K": 9e+20}, "seebeck_coefficient_at_that_power_factor_microvolt_per_K": {"300 K": 111, "600 K": 101}}, "gap_of_these_bands_eV": 1.13}, "ground_state": {"method": "r²SCAN+rVV10", "program": "dft", "energy_above_hull_meV_per_atom": 8, "magnetic_order": "none"}, "notes_on_the_results": {"notes": ["The bands have a gap of 1.13 eV, against a gap of 1.23 eV without spin–orbit coupling.", "Within 0.3 eV of their top, the valence bands have maxima at Γ (one valley) and at Γ (one valley, 0.05 eV lower).", "The undoped values hang on the gap, and the coefficient above all on the assumption that electrons and holes have the same relaxation time. At 600 and 900 K they hold only for a perfect crystal, since a real one's defects can outnumber so few carriers. At 600 K the coefficient can be tens of μV/K off, since the sums count no state over 18 kT from the Fermi level. At 300 K the gap is too wide for the sums to give them.", "The highest power factor is sought among the dopings of 10¹⁷ to 10²¹ per cm³ that give the coefficient the carriers' own sign, and leave the Fermi level within 0.5 eV of the gap. At 300, 600 and 900 K it is still rising at one of those limits. At 300 and 600 K its coefficient is under 100 μV/K in size, so the carriers' own conduction of heat would leave a poor thermoelectric."], "on_the_method": {"known_error": "In our only tests with gaps over 1 eV in r²SCAN, on three oxides and TiCoSb, whose gaps reach 2.2 eV, it fell short of all 14 measured coefficients, typically by a third."}}, "run_times": {"this_property": ["r²SCAN single point, 2 runs (6 atoms): 7 s (64 k-points) and 7 s (243 k-points) on 4 vCPUs.", "r²SCAN single point with band energies (6 atoms, 64 k-points, bands at 78 k-points): 6 s on 16 vCPUs (AMD EPYC).", "r²SCAN single point with band energies (6 atoms, 64 k-points, bands at 4 k-points): 8 s on 4 vCPUs (Intel Xeon 6975P-C).", "r²SCAN+SOC single point with band energies, 3 runs (6 atoms, 64 k-points): from 17 s (bands at 50 k-points) to 28 s (bands at 105 k-points) on 16 vCPUs (AMD EPYC), summing to 63 s.", "r²SCAN+SOC single point with band energies (6 atoms, 64 k-points, bands at 25 k-points): 30 s on 4 vCPUs (AMD EPYC).", "BoltzTraP2, band interpolation and Boltzmann transport (6 atoms, 10 bands, 204 irreducible k-points): 15 s on 4 vCPUs (AMD EPYC).", "BoltzTraP2, band interpolation and search for valleys (6 atoms, 10 bands, 204 irreducible k-points): 11 s on 4 vCPUs (AMD EPYC).", "Together these used 24 vCPU-minutes."]}}